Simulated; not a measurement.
{"formula": "MnInCl2F", "space_group": "P4/mmm", "property": "magnetocrystalline anisotropy and orbital moments", "method": {"name": "r²SCAN with spin–orbit coupling, in the projected form, by second variation", "program": "dft", "known_error": "On insulators with first-row d³ or high-spin d⁵ ions in our tests, it missed the measured anisotropy by up to 0.35 meV per magnetic atom. On eight of those in the DFT code, second variation missed by up to 0.13 meV, which was half of that crystal's measured value, and gave the wrong sign for one with a tiny anisotropy. r²SCAN has no unique form for spins that can tilt. On 60 random magnets with small cells, in the DFT code but with older PAW data and coarser k-meshes, the spin–orbit part in its multicollinear form, which we trust less, differed from the projected form's by a median of 21%, and had the other sign for 6. In the projected form, second variation came within 10% of self-consistent runs for 56 of the 58 of those that had both."}, "notes": ["Spin–orbit coupling is added to the collinear state by second variation. In r²SCAN the spin moments within atomic spheres are Mn ±4.06 μB. This calculation leaves out the U, so its moments and gap differ from the ground state's. Without spin–orbit coupling, and on a rough k-mesh, the gap is about 2.8 eV.", "The anisotropy is for 0 K, and includes the dipolar energy. We haven't tested the orbital moments against measurements.", "The remaining notes are on the crystal's structure and ground state.", "In our tests on five chlorides and bromides, the gap in r²SCAN with a U was up to 1.5 eV too narrow. We have tested no fluoride, whose gap may be several eV too narrow.", "r²SCAN+U can choose the wrong magnetic order, or give one to a crystal that really has none."], "caution": "Some of these results are doubtful; see the notes after them.", "values": {"anisotropy_constant_MJ_per_m3": 0.039, "anisotropy_energy_meV_per_magnetic_atom": 0.027, "easy_axis": "c", "direction_is_clear_of_the_known_error": false, "orbital_moments_μB": {"spins along c": {"Mn": 0.004}, "spins along a": {"Mn": 0.003}}}, "structure": {"cell": {"a": 5.195, "c": 4.047}, "sites": [["Mn", "1a", 0, 0, 0], ["In", "1d", 0.5, 0.5, 0.5], ["Cl", "2f", 0, 0.5, 0], ["F", "1b", 0, 0, 0.5]], "relaxed_in": "r²SCAN+U (U = 1.7 eV on Mn)", "starting_structure": "a calculated one from the Alexandria database"}, "ground_state": {"method": "r²SCAN+U", "program": "dft", "energy_above_hull_meV_per_atom": 29, "magnetic_order": "antiferromagnetic"}, "notes_on_the_results": {"notes": ["In the calculated order, spins are opposed in all of the Mn–Mn pairs at 4.05 Å and in all at 5.19 Å. The real crystal's pattern can be another.", "The easy axis comes out as c. Spins at right angles to it, along a, cost 0.0267 meV per magnetic atom more, so K = 0.0392 MJ/m³, to within about 0.0002 from the k-points and their smearing. K is less than semilocal functionals usually miss by in an insulator, so which direction is easier isn't settled.", "In meV per magnetic atom, the energy along a less that along c is made of +0.0388 from spin–orbit coupling in second variation and −0.0121 from the dipolar fields between the atoms (without a sample's shape). Half the change in each element's spin–orbit energy is Mn +0.0354, In −0.0006, Cl +0.0282, F −0.0229. That splits what two elements cause together equally between them, and would add up to the first part if second order were exact.", "Orbital moments are means over a site's atoms, projected on orthogonalised (Löwdin) atomic orbitals, in second variation, and positive where parallel to the atom's spin.", "The dipolar part is summed over the spin density of the run without spin–orbit coupling. It leaves out each atom's field on itself, taking an atom to be all the points that lie nearest to it. With touching spheres as the atoms, it would be −0.0397 meV per magnetic atom, in place of −0.0121.", "In its projected form, r²SCAN sees the spin density only along the direction that is being tested, so a tilt of the spins away from that direction has no exchange field.", "The finest k-mesh has 360 points, with a smearing of 0.05 eV. The directions are compared by their free energies at that smearing. The PAW data and the cutoff, of 627 eV, are the defaults of the DFT code."]}, "run_times": {"this_property": ["r²SCAN single point (10 atoms, 45 k-points, spin-polarised): 10 s on 4 vCPUs (Intel Xeon).", "NumPy and SciPy, dipolar sum over the spin density: 7 s on 4 vCPUs (Intel Xeon).", "r²SCAN single point with force-theorem magnetic anisotropy, continued from the converged state (10 atoms, 45 k-points, 360-point k-mesh for the non-self-consistent bands, spin-polarised): 78 s on 4 vCPUs (Intel Xeon).", "Together these used 6.3 vCPU-minutes."]}}